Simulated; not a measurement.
{"formula": "ScPO4", "space_group": "I4_1/amd", "property": "relaxed structure and ground state", "method": {"name": "AM05", "program": "VASP 6.6.1", "in_general": "The crystal is relaxed with density functional theory in VASP, a plane-wave PAW code, using AM05, a GGA functional, with spin. DFT starts from a learned potential's guess (PET-MAD or PET-OMat) where that lies near the starting structure, and from the starting structure too where the guess goes far. A few collinear magnetic orders are tried wherever a moment survives, and the relaxation keeps the starting symmetry unless such an order lowers it. All this is at 0 K, for perfectly ordered crystals, without zero-point energy, spin–orbit coupling, a Hubbard U or long-range dispersion forces. VASP gives the energies, forces and stresses, and our own optimiser moves the atoms and the cell, with the stress corrected for the finite cutoff."}, "structure": {"origin_choice": 2, "cell": {"a": 6.607, "c": 5.775}, "sites": [["Sc", "4a", 0, 0.75, 0.125], ["P", "4b", 0, 0.25, 0.375], ["O", "16h", 0, 0.0699, 0.2047]], "relaxed_in": "AM05", "starting_structure": "a measured one from the Crystallography Open Database", "before_relaxation": {"space_group": "I4_1/amd", "origin_choice": 2, "cell": {"a": 6.589, "c": 5.806}, "sites": [["Sc", "4a", 0, 0.75, 0.125], ["P", "4b", 0, 0.25, 0.375], ["O", "16h", 0, 0.07, 0.2067]]}}, "values": {"volume_Å3_per_atom": 10.5, "density_g_per_cm3": 3.69, "band_gap_eV": 4.66, "least_direct_gap_eV": 4.9, "magnetic_order": "none"}, "measured": ["Measured at an unlisted temperature: a = 6.589 Å and c = 5.806 Å (Bernhard et al., American Mineralogist 83, 625, 1998; COD 9001949). The relaxed volume is the same. In the measured cell, the relaxed fractional coordinates put every atom within 0.02 Å of its measured place."], "notes_on_the_results": {"notes": ["Relaxed ScPO₄: space group I4_1/amd, 12 atoms in the primitive cell, 10.50 Å³ per atom, 3.69 g/cm³", "Neighbours: Sc has 8 O (4 at 2.16 and 4 at 2.25 Å) [distorted ScO₈ triangular dodecahedron]. P has 4 O at 1.54 Å. O has 1 P at 1.54 Å and 2 Sc at 2.16 and 2.25 Å. The shortest Sc–Sc distance is 3.61 Å.", "Elemental O couldn't be calculated in AM05, so there is no formation energy.", "Magnetism: no moments survive from a start with parallel spins.", "Band gap (AM05): 4.66 eV, indirect, from Γ to a point near k = (0.54, 0.42, 0.38). The least direct gap is 4.90 eV, at Γ. Here k is in the reciprocal axes of the conventional cell."]}, "run_times": {"this_calculation": ["VASP, AM05 single point, 2 runs (12 atoms): 32 s (192 k-points) and 33 s (45 k-points, spin-polarised, light settings) on 16 vCPUs.", "The learned potential PET-OMat, finite-difference Hessian to precondition DFT's relaxation (12 atoms): 9 s on 4 vCPUs (Intel Xeon).", "VASP, AM05 relaxation (12 atoms, 45 k-points, 3 steps): 62 s on 16 vCPUs (AMD EPYC).", "VASP, AM05 single point with band energies (12 atoms, 72 k-points, bands at 109 k-points): 81 s on 16 vCPUs (AMD EPYC).", "Together these used 56 vCPU-minutes."]}}